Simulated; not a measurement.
{"material": "amorphous Si₇₄B₂₆ oxynitride with 47% N", "family": "silicate glasses and oxynitrides", "design": {"base": "Si", "second": "B", "second_percent": 26, "third": null, "third_percent": 0, "fourth": null, "fourth_percent": 0, "nitrogen": 47}, "nominal_atomic_percent": {"B": 10.34, "N": 28.31, "O": 31.92, "Si": 29.43}, "method": "One cell of this glass, which learned potentials quenched from the melt and DFT then relaxed. One cell's values scatter about the glass's. Springs kept the hot anions from pairing. So fast a quench leaves more disorder than a real glass has, and the composition may really crystallise or unmix. VASP then calculated the cells in r²SCAN+rVV10 at one k-point, without spin. A cell counts as relaxed if no force is over 0.15 eV/Å. A learned potential proposes how the ions follow a strain or a field, and directions in which it slides are pinned. That can leave one cell's modulus a fifth too high. The moduli are Voigt's averages, an upper bound. Neighbours are counted within 1.32 times the cation's usual distance to its three nearest anions, and their means are over the cations. The mean bond length averages each kind of bond's median. The formation energy is from the elements' crystals and molecules, whose runs had their own cutoff and k-meshes, with no correction. The electrons' responses are plain r²SCAN's. The spectrum is of independent electrons on a finer mesh, with the empty bands raised by HSE06's shift. Tauc's line is fitted where α is 30,000 to 200,000 per cm, and no gap is given where it ends well below the cells' lowest transitions. The index is at 633 nm, from ε∞ in a finite field, with that spectrum's dispersion.", "check_against_measurements": {"summary": "Against measurements on dense films and bulk glasses of oxides and oxynitrides, this method's mean error, and its root-mean-square error in a change, were: density 1% low and 5% (45 cases); Young's modulus 18% low and 21% (29 cases); index 1% high and 3% (34 cases); dielectric constant κ 3% low and 37% (76 cases); Tauc gap 13% low and 23% (31 cases, and 1 with no value). Over amorphous materials of all sorts, they were 1% high and 2% for 50 bond lengths, and 1% high and 13% for 53 coordination numbers. No formation energy or thermal conductivity was compared.", "properties": {"density": {"bar": "met", "least_change_taken_as_resolved": "12%"}, "Young's modulus": {"bar": "missed, with an error in a change of 21% (23% among films), against a bar of 11% and 64% for predicting no change", "least_change_taken_as_resolved": "26%"}, "refractive index": {"bar": "missed, with an error in a change of 4.1% among films, against a bar of 3.5% and 19% for predicting no change", "least_change_taken_as_resolved": "7%"}, "dielectric constant κ": {"bar": "missed, with an error in a change of 37% (45% among films), against a bar of 15% and 90% for predicting no change", "least_change_taken_as_resolved": "57%"}, "Tauc gap": {"bar": "missed, with an error in a change of 23%, against a bar of 9% and 39% for predicting no change", "least_change_taken_as_resolved": "26%"}, "mean bond length": {"bar": "missed, with an error in a change of 2.7% among films, against a bar of 2% and 22% for predicting no change", "least_change_taken_as_resolved": "4%"}, "mean coordination number": {"bar": "missed, with an error in a change of 13% (15% among films), against a bar of 10% and 69% for predicting no change", "least_change_taken_as_resolved": "17%"}}}, "caution": "Some of these results are doubtful; see the notes after them.", "atoms_in_the_cell": {"B": 10, "N": 28, "O": 31, "Si": 29}, "density_g_per_cm3": 2.417, "youngs_modulus_gpa": 132.612, "mean_coordination": 3.718, "mean_bond_length_angstrom": 1.635, "formation_energy_ev_per_atom": -1.891, "static_dielectric_constant": 4.986, "refractive_index": 1.685, "tauc_gap_ev": 5.782, "bulk_modulus_gpa": 90.322, "shear_modulus_gpa": 52.821, "electronic_dielectric_constant": 2.786, "hse06_gap_between_levels_at_gamma_ev": 5.065, "failures": [], "structure_from_the_learned_potential": {"cubic_cell_side_angstrom": 10.781, "positions_angstrom": {"B": [[4.397, 0.875, 1.094], [6.744, 8.899, 0.842], [6.501, 0.776, 3.177], [9.234, 1.304, 5.645], [8.86, 10.36, 0.913], [6.795, 9.293, 9.102], [4.343, 9.491, 9.233], [10.539, 7.716, 3.73], [4.758, 7.234, 4.823], [2.954, 5.568, 0.513]], "N": [[1.889, 6.254, 10.617], [1.15, 7.849, 3.975], [1.488, 8.975, 10.274], [10.331, 7.774, 8.88], [6.219, 4.372, 7.124], [3.657, 10.434, 0.969], [1.287, 1.933, 7.614], [9.784, 0.376, 6.513], [7.991, 9.06, 8.293], [6.909, 1.991, 2.686], [3.526, 1.748, 1.912], [0.973, 9.828, 7.698], [5.187, 3.671, 1.052], [4.771, 5.797, 5.114], [5.598, 9.998, 8.776], [6.09, 10.466, 3.679], [8.306, 6.539, 2.149], [10.191, 2.16, 10.129], [10.147, 6.351, 4.149], [8.662, 2.107, 4.869], [3.472, 3.585, 6.314], [10.077, 4.754, 0.298], [4.484, 1.678, 7.412], [4.034, 8.316, 10.083], [9.879, 10.117, 10.678], [10.189, 7.636, 0.957], [7.941, 9.394, 1.477], [2.421, 4.391, 1.162]], "O": [[4.395, 3.826, 9.079], [1.429, 0.862, 9.925], [8.563, 3.975, 8.835], [6.454, 5.129, 9.723], [7.973, 6.326, 7.754], [2.065, 0.818, 5.727], [6.366, 3.615, 4.601], [3.619, 7.939, 4.531], [8.562, 4.159, 3.195], [4.248, 5.84, 0.18], [7.173, 0.668, 7.347], [7.736, 3.013, 0.318], [5.922, 7.937, 4.888], [3.604, 3.927, 3.523], [6.75, 8.657, 10.296], [9.668, 8.705, 3.387], [2.382, 10.155, 3.295], [7.77, 9.567, 5.625], [1.969, 5.375, 5.039], [5.637, 8.599, 1.56], [9.114, 0.825, 1.424], [5.655, 1.116, 0.582], [3.328, 10.266, 8.725], [1.381, 3.77, 9.569], [5.208, 10.15, 6.152], [0.938, 0.804, 1.593], [7.576, 5.837, 4.922], [2.233, 7.478, 8.197], [3.134, 8.014, 1.972], [8.364, 6.709, 10.154], [0.44, 7.178, 6.431]], "Si": [[8.929, 8.161, 2.061], [7.317, 4.941, 8.352], [9.243, 6.235, 0.663], [10.623, 8.605, 10.419], [4.771, 3.426, 7.513], [6.283, 4.99, 5.457], [5.094, 4.585, 10.371], [0.852, 6.505, 5.009], [2.453, 0.379, 2.016], [0.866, 2.286, 9.213], [6.227, 9.529, 5.035], [10.512, 0.857, 0.47], [9.09, 3.463, 10.303], [0.759, 0.473, 6.78], [8.628, 5.723, 3.654], [2.579, 8.535, 3.439], [3.648, 3.445, 1.964], [2.839, 1.976, 6.69], [1.049, 4.753, 0.06], [8.661, 7.466, 8.714], [2.475, 7.632, 9.802], [6.428, 2.487, 1.124], [7.683, 2.976, 3.875], [3.436, 4.671, 4.967], [4.141, 8.799, 0.956], [8.249, 10.238, 7.014], [1.795, 10.226, 9.176], [5.542, 0.318, 7.426], [0.78, 8.069, 7.715]]}}, "structure_relaxed_by_dft": {"cubic_cell_side_angstrom": 10.754, "positions_angstrom": {"B": [[4.395, 0.857, 1.074], [6.741, 8.887, 0.853], [6.462, 0.772, 3.178], [9.223, 1.302, 5.614], [8.836, 10.374, 0.935], [6.804, 9.285, 9.078], [4.349, 9.463, 9.211], [10.514, 7.705, 3.714], [4.742, 7.207, 4.815], [2.949, 5.562, 0.527]], "N": [[1.882, 6.251, 10.609], [1.153, 7.81, 3.958], [1.488, 8.961, 10.244], [10.311, 7.753, 8.865], [6.199, 4.356, 7.111], [3.665, 10.385, 0.977], [1.285, 1.925, 7.586], [9.768, 0.359, 6.472], [7.985, 9.039, 8.248], [6.892, 1.978, 2.68], [3.526, 1.734, 1.897], [0.98, 9.803, 7.672], [5.177, 3.663, 1.067], [4.746, 5.775, 5.105], [5.601, 9.985, 8.768], [6.001, 10.441, 3.656], [8.257, 6.545, 2.152], [10.172, 2.165, 10.093], [10.11, 6.331, 4.121], [8.641, 2.13, 4.867], [3.464, 3.573, 6.306], [10.043, 4.749, 0.303], [4.477, 1.666, 7.39], [4.039, 8.285, 10.05], [9.854, 10.113, 10.671], [10.148, 7.64, 0.962], [7.913, 9.415, 1.506], [2.414, 4.382, 1.175]], "O": [[4.388, 3.798, 9.072], [1.441, 0.875, 9.892], [8.551, 3.956, 8.791], [6.446, 5.111, 9.701], [7.951, 6.312, 7.722], [2.069, 0.81, 5.699], [6.329, 3.589, 4.589], [3.598, 7.915, 4.545], [8.529, 4.149, 3.168], [4.241, 5.83, 0.179], [7.157, 0.675, 7.314], [7.711, 3.011, 0.304], [5.909, 7.909, 4.852], [3.572, 3.894, 3.534], [6.779, 8.664, 10.277], [9.644, 8.702, 3.395], [2.372, 10.118, 3.286], [7.74, 9.56, 5.572], [1.933, 5.334, 5.038], [5.639, 8.534, 1.559], [9.107, 0.872, 1.444], [5.657, 1.107, 0.561], [3.334, 10.236, 8.696], [1.384, 3.774, 9.545], [5.187, 10.096, 6.151], [0.948, 0.808, 1.589], [7.55, 5.808, 4.922], [2.23, 7.452, 8.169], [3.129, 7.967, 1.973], [8.345, 6.684, 10.119], [0.414, 7.156, 6.415]], "Si": [[8.891, 8.168, 2.072], [7.303, 4.926, 8.326], [9.207, 6.234, 0.674], [10.595, 8.602, 10.398], [4.759, 3.409, 7.504], [6.256, 4.964, 5.448], [5.088, 4.572, 10.357], [0.83, 6.477, 4.994], [2.463, 0.37, 2.008], [0.873, 2.293, 9.183], [6.192, 9.504, 5.003], [10.493, 0.875, 0.473], [9.068, 3.46, 10.271], [0.762, 0.462, 6.752], [8.586, 5.71, 3.642], [2.577, 8.502, 3.435], [3.637, 3.428, 1.97], [2.84, 1.964, 6.669], [1.047, 4.75, 0.076], [8.645, 7.447, 8.683], [2.474, 7.613, 9.776], [6.416, 2.473, 1.124], [7.653, 2.968, 3.86], [3.412, 4.653, 4.966], [4.147, 8.747, 0.956], [8.23, 10.215, 6.968], [1.802, 10.208, 9.147], [5.528, 0.307, 7.409], [0.776, 8.05, 7.692]]}}, "notes_on_the_results": {"known_limit": "Over the 6 cells of amorphous Si₇₄B₂₆ oxynitride with 47% N, 6 of the 62 B atoms have only two neighbours. The learned potential's fast quench often leaves such atoms, so boron's coordination here, and the properties that depend on it, needn't be a real glass's."}, "run_times": ["melt and quench on the learned potential PET-MAD-S 1.6 (with VASP's single points, to correct its pressure), 6 runs (98 to 103 atoms): 2,942 to 7,975 s each on 4 vCPUs (AMD EPYC, Intel Xeon).", "r²SCAN+rVV10 relaxation in VASP, 6 runs (98 to 103 atoms): 230 to 514 s each on 16 vCPUs (AMD EPYC).", "r²SCAN response to a field in VASP, 4 runs (98 to 103 atoms): 885 to 1,419 s each on 16 vCPUs (AMD EPYC).", "r²SCAN+rVV10 force constants in VASP, 4 runs (98 to 103 atoms): 356 to 601 s each on 16 vCPUs (AMD EPYC).", "r²SCAN+rVV10 elastic constants in VASP, 6 runs (98 to 103 atoms): 553 to 1,017 s each on 16 vCPUs (AMD EPYC, Intel Xeon).", "HSE06 levels in VASP, 4 runs (98 to 103 atoms): 78 to 145 s each on 16 vCPUs (AMD EPYC, Intel Xeon).", "r²SCAN optical spectrum in VASP, 4 runs (98 to 103 atoms): 316 to 578 s each on 16 vCPUs (AMD EPYC)."]}